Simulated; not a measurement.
{"formula": "Ag2PbHgCl6", "space_group": "R3", "property": "band gap", "method": {"name": "HSE06, without phonons or spin–orbit coupling, but for the values that name the coupling", "program": "dft", "known_error": "In our tests on 80 compounds of Cu or Ag, HSE06 missed the measured gap by 0.35 eV on average, and was usually too narrow."}, "notes": ["HSE06's band edges were sought on its k-mesh, at points where the ground state's bands lie at or near their edges, and where its own levels pointed to a narrower gap. So a place that symmetry doesn't fix is usually taken from those bands, and is only rough.", "The change that spin–orbit coupling makes to the gap is from HSE06 made self-consistent with it.", "In our tests on five halides of Tl or Pb, HSE06's gap with the coupling was 0.4 to 1.0 eV narrower than the measured one.", "Coordinates of k are in the reciprocal axes of the conventional cell."], "structure": {"cell": {"a": 6.921, "c": 18.58}, "sites": [["Ag", "3a", 0, 0, 0], ["Ag", "3a", 0, 0, 0.4936], ["Pb", "3a", 0, 0, 0.1982], ["Hg", "3a", 0, 0, 0.6956], ["Cl", "9b", 0.0213, 0.7121, 0.5985], ["Cl", "9b", 0.0132, 0.3436, 0.7608]], "relaxed_in": "r²SCAN+rVV10", "starting_structure": "a calculated one from the Alexandria database"}, "values": {"band_gap_eV": 3.0, "gap_type": "indirect", "valence_top_at": "zone-boundary point k = (0, 0.5, 1)", "conduction_bottom_at": "zone-boundary point k = (0.5, 0, 0.5)", "least_direct_gap_eV": 3.28, "least_direct_gap_at": "near k = (0.13, −0.11, 0.27)", "band_gap_with_spin_orbit_eV": 2.89, "least_direct_gap_with_spin_orbit_eV": 3.15}, "ground_state": {"method": "r²SCAN+rVV10", "program": "dft", "energy_above_hull_meV_per_atom": 47, "band_gap_eV": 2.01, "band_gap_with_spin_orbit_eV": 1.92, "magnetic_order": "none"}, "run_times": {"this_property": ["HSE06 single point with band energies, 2 runs (10 atoms): 21 s (16 k-points, bands at 2 k-points) and 48 s (50 k-points, bands at 3 k-points) on 16 vCPUs (Intel Xeon).", "HSE06+SOC single point with band energies (10 atoms, 16 k-points, bands at 2 k-points): 3.1 min on 16 vCPUs (Intel Xeon).", "Together these used 68 vCPU-minutes."]}}